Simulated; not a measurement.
{"material": "amorphous SiO₂/largely crystalline HfO₂ with an oxide layer of 50% Al and 50% Ca", "family": "dipole layers between amorphous silica and largely crystalline hafnia", "design": {"dopant": "Ca", "codopant": "Al", "share": 50}, "added_cations_1e14_per_cm2": {"Al": 3.63, "Ca": 3.63}, "method": "Learned potentials made this structure. NEP89 quenched the two films, and PET-MAD relaxed them, and then, with every mass set to 25 u, melted the middle of the stack at 5000 K, held it at 3200 K for 4.5 ps, cooled it to 1400 K in 9 ps and then to 100 K, and relaxed it. r²SCAN at 500 eV (PAW, Γ point, dipole correction) then relaxed it for up to 12 steps, towards 0.12 eV/Å. Atoms tagged 0 stayed where the potentials put them, and those tagged 2 moved as one body. The undoped stacks' and crystalline oxides' values were calculated beforehand in the DFT code, with the same PAW files. A threshold shift is the vacuum step of a blank, which is the same stack with a layer of HfO₂, less this stack's.", "check_against_measurements": "This method missed its check: for six elements, differences between mean shifts were 0.32 V off, where 0.25 was allowed and predicting no change gives 0.44. That supports a large change's direction, and not its size. The other quantities are unchecked. Measured with Al alone, in other stacks: +40 mV for each 10¹⁴/cm² (Suarez-Segovia et al., IEEE Electron Device Letters), and +0.12 V for 0.56 nm of its oxide (Zheng et al., IEEE Transactions on Electron Devices, 2022). No measured shift was compared for Ca.", "limits": "There is no silicon channel, gate metal or fixed charge, and the layer was put at the interface by hand. The potentials have no explicit long-range electrostatics. PET-MAD's energies favour large dipoles more than r²SCAN's do, so it probably exaggerates differences between layers. The slab's free faces can set its gap. The melt's height is fixed by an assumed volume for each oxide, which the added thickness mostly repeats.", "note": "This is one small glass. Its step scatters from glass to glass by 0.6 to 1.2 V, depending on the layer, so only the mean of many is a prediction. A state's shares are as the DFT code divides it among the atoms, and another division would give other shares.", "zero_of_the_shifts": "The blank only adds HfO₂ to HfO₂, which should shift nothing, yet its vacuum step lies 0.26 ± 0.05 V from that of the stack with no layer, for an unknown cause. So the zero of these shifts is unsure by about that much, and those from the blank were mostly more negative than the measured ones.", "threshold_shift_of_all_cells_V": {"mean": -0.407, "standard_error": 0.08, "cells": 128, "mean_from_the_stack_with_no_layer": -0.143}, "r2SCAN": {"vacuum_step_hafnia_less_silica_eV": -1.675, "slab_gap_eV": 3.977, "highest_filled_state_shares": {"O": 0.95, "Si": 0.04, "Hf": 0.0, "Ca": 0.01, "Al": 0.0}, "lowest_empty_state_shares": {"O": 0.4, "Si": 0.0, "Hf": 0.6, "Ca": 0.0, "Al": 0.0}, "threshold_shift_V": 0.38, "largest_force_left_eV_per_angstrom": 0.037, "dopants": {"Al": {"effective_coordination_number": 4.17, "oxygen_bond_angstrom": 1.784, "share_of_its_oxygens_on_Si": 0.38, "share_of_its_oxygens_on_Hf": 0.62}, "Ca": {"effective_coordination_number": 4.49, "oxygen_bond_angstrom": 2.311, "share_of_its_oxygens_on_Si": 0.61, "share_of_its_oxygens_on_Hf": 0.39}}, "Si_O_Si_bridges": 42, "oxygens_on_one_Si": 12, "O_O_bonds": 0}, "structure_from_the_learned_potentials": {"cell_angstrom": [10.5, 10.5, 29.0], "elements": "O O Si O O O O Si O O O Si O O O Si O Si Si O O O O O O O Si O Si Si O O O Si O O Si O Si O Si O O O O Si O O Si O Si O O O O Si O O Si O O Si Si O O Si Si O Si Si O O O O Hf O O O O O O O O O Hf Hf O Hf Hf O O Hf O Hf O O O Hf O Hf Hf O O O O O O Hf Hf O O O Hf Hf O O Hf O Hf O O Hf O O O Hf O O O O Hf Hf O Hf O O O Hf O O O O Hf Hf O O O Ca Ca Al O Al Al O O O O Ca O O Al Ca", "tags": "100010011000011001001011001001101010111110011001111100111000010011110011221211122212221211122112112121212221221112121211222212211112221121112121111111111111111111", "positions_angstrom": [[6.468, 9.476, 9.995], [10.329, 9.98, 5.698], [3.38, 1.358, 6.402], [6.757, 5.049, 8.595], [0.801, 9.564, 10.172], [6.169, 8.656, 5.898], [4.841, 9.188, 8.081], [3.591, 8.282, 12.11], [6.352, 5.646, 13.427], [3.032, 5.545, 5.473], [8.821, 7.913, 5.774], [7.364, 7.682, 6.442], [7.902, 3.769, 6.626], [7.846, 7.415, 10.657], [4.73, 0.827, 10.063], [0.332, 0.782, 6.517], [10.494, 8.426, 7.807], [4.897, 2.001, 8.813], [10.331, 9.633, 8.896], [9.469, 2.91, 8.622], [9.053, 5.163, 10.38], [4.723, 3.605, 9.222], [4.369, 4.109, 12.951], [6.28, 1.66, 8.136], [10.488, 4.592, 6.918], [1.016, 7.548, 5.508], [9.914, 3.872, 9.939], [3.54, 8.05, 6.136], [9.413, 3.357, 7.062], [5.061, 5.506, 12.444], [9.803, 1.741, 13.533], [0.295, 0.471, 8.12], [7.784, 1.106, 11.971], [10.304, 8.426, 6.176], [4.17, 6.847, 12.517], [1.853, 0.997, 6.081], [0.593, 8.698, 11.546], [5.53, 5.447, 10.898], [3.384, 0.192, 13.89], [7.785, 3.402, 13.168], [8.766, 2.289, 12.447], [9.912, 2.078, 6.194], [6.963, 6.157, 6.138], [6.866, 3.174, 10.559], [0.83, 4.509, 9.398], [3.625, 4.202, 6.239], [1.872, 6.428, 7.639], [1.996, 8.204, 12.14], [7.628, 8.488, 9.497], [4.032, 8.803, 10.625], [6.038, 4.33, 9.85], [10.284, 9.564, 12.634], [3.558, 1.579, 8.008], [3.666, 2.724, 5.55], [6.006, 3.661, 15.101], [4.911, 9.723, 9.637], [4.039, 9.353, 13.244], [4.324, 0.111, 5.934], [2.386, 6.914, 6.155], [5.187, 4.408, 6.607], [7.48, 7.823, 8.041], [9.05, 6.513, 11.276], [4.714, 9.126, 6.479], [2.556, 3.998, 7.463], [10.384, 7.356, 10.984], [9.155, 6.479, 14.477], [7.136, 4.46, 14.249], [9.719, 2.817, 11.159], [6.7, 4.818, 6.984], [1.29, 4.928, 7.875], [8.952, 6.275, 12.844], [8.797, 9.655, 9.383], [6.469, 5.686, 23.462], [1.219, 8.44, 21.702], [3.127, 3.303, 17.868], [1.21, 5.712, 21.51], [2.081, 0.693, 13.138], [3.596, 2.793, 15.934], [6.51, 7.036, 19.729], [4.722, 8.442, 21.69], [4.721, 0.466, 21.505], [6.469, 0.436, 23.458], [4.913, 7.461, 17.85], [2.966, 5.687, 23.456], [9.971, 9.56, 21.999], [8.217, 1.722, 23.095], [2.879, 7.099, 19.326], [8.218, 6.971, 23.092], [1.27, 0.711, 19.323], [1.562, 4.644, 17.539], [0.221, 6.169, 14.81], [4.719, 1.724, 23.089], [4.717, 3.19, 21.7], [4.795, 0.757, 19.405], [6.388, 4.554, 19.944], [9.968, 8.124, 23.527], [3.299, 5.322, 15.236], [8.315, 0.636, 19.452], [6.466, 8.127, 23.514], [4.682, 5.974, 19.396], [4.718, 6.976, 23.084], [8.288, 9.761, 17.967], [6.466, 2.877, 23.523], [2.916, 4.593, 19.82], [1.214, 3.187, 21.699], [9.966, 5.682, 23.462], [8.224, 8.436, 21.702], [9.899, 8.37, 18.33], [9.964, 4.306, 21.992], [9.965, 2.875, 23.52], [4.716, 10.077, 17.713], [7.885, 4.155, 18.0], [8.195, 5.702, 19.367], [2.965, 4.308, 21.992], [10.077, 9.787, 19.879], [2.972, 8.126, 23.513], [3.185, 8.578, 17.97], [9.972, 0.434, 23.471], [1.775, 6.216, 15.984], [3.074, 0.066, 15.542], [2.966, 2.876, 23.519], [2.972, 9.559, 21.988], [8.224, 0.461, 21.514], [4.72, 5.711, 21.507], [10.019, 4.561, 19.71], [1.217, 1.723, 23.091], [2.973, 0.435, 23.456], [5.072, 2.148, 17.844], [4.816, 4.547, 18.002], [6.41, 9.796, 19.833], [6.615, 8.428, 18.305], [6.468, 4.308, 21.994], [8.215, 3.183, 21.699], [1.215, 6.973, 23.091], [3.029, 1.892, 19.414], [6.739, 1.871, 19.45], [8.216, 5.711, 21.51], [1.163, 5.826, 19.359], [0.712, 6.998, 17.677], [3.027, 9.876, 19.782], [1.214, 0.464, 21.51], [0.198, 0.03, 15.261], [6.475, 9.559, 21.988], [4.98, 1.079, 16.068], [6.698, 0.403, 15.734], [8.219, 7.209, 17.909], [9.934, 7.079, 19.816], [10.004, 3.388, 17.62], [5.727, 2.109, 12.221], [1.469, 0.322, 16.354], [4.615, 1.239, 13.975], [6.315, 3.444, 18.503], [0.43, 0.426, 13.557], [8.323, 5.165, 15.091], [8.648, 7.879, 15.01], [1.493, 1.768, 17.413], [1.24, 9.743, 17.815], [8.4, 9.995, 14.66], [9.939, 1.715, 19.11], [2.652, 7.952, 16.221], [4.255, 3.966, 14.774], [7.835, 1.35, 9.648]]}, "structure_after_r2SCAN": {"cell_angstrom": [10.5, 10.5, 29.0], "elements": "O O Si O O O O Si O O O Si O O O Si O Si Si O O O O O O O Si O Si Si O O O Si O O Si O Si O Si O O O O Si O O Si O Si O O O O Si O O Si O O Si Si O O Si Si O Si Si O O O O Hf O O O O O O O O O Hf Hf O Hf Hf O O Hf O Hf O O O Hf O Hf Hf O O O O O O Hf Hf O O O Hf Hf O O Hf O Hf O O Hf O O O Hf O O O O Hf Hf O Hf O O O Hf O O O O Hf Hf O O O Ca Ca Al O Al Al O O O O Ca O O Al Ca", "tags": "100010011000011001001011001001101010111110011001111100111000010011110011221211122212221211122112112121212221221112121211222212211112221121112121111111111111111111", "positions_angstrom": [[6.492, 9.478, 9.992], [10.329, 9.98, 5.698], [3.38, 1.358, 6.402], [6.757, 5.049, 8.595], [0.855, 9.587, 10.139], [6.169, 8.656, 5.898], [4.841, 9.188, 8.081], [3.673, 8.18, 12.062], [6.5, 5.637, 13.394], [3.032, 5.545, 5.473], [8.821, 7.913, 5.774], [7.364, 7.682, 6.442], [7.902, 3.769, 6.626], [7.886, 7.411, 10.67], [4.73, 0.8, 10.063], [0.332, 0.782, 6.517], [10.494, 8.426, 7.807], [4.89, 1.99, 8.826], [10.331, 9.633, 8.896], [9.469, 2.91, 8.622], [9.096, 5.163, 10.356], [4.723, 3.605, 9.222], [4.598, 4.0, 12.913], [6.274, 1.651, 8.15], [10.488, 4.592, 6.918], [1.016, 7.548, 5.508], [9.961, 3.873, 9.92], [3.54, 8.05, 6.136], [9.413, 3.357, 7.062], [5.191, 5.453, 12.437], [10.047, 1.756, 13.497], [0.295, 0.471, 8.12], [7.987, 1.11, 11.959], [10.304, 8.426, 6.176], [4.216, 6.739, 12.504], [1.853, 0.997, 6.081], [0.692, 8.702, 11.5], [5.629, 5.437, 10.887], [3.634, 0.102, 13.833], [8.029, 3.444, 13.09], [8.981, 2.283, 12.427], [9.912, 2.078, 6.194], [6.963, 6.157, 6.138], [6.92, 3.149, 10.51], [0.869, 4.504, 9.393], [3.625, 4.202, 6.239], [1.872, 6.428, 7.639], [2.073, 8.144, 12.089], [7.643, 8.474, 9.502], [4.093, 8.71, 10.581], [6.061, 4.303, 9.833], [10.466, 9.599, 12.627], [3.558, 1.579, 8.008], [3.666, 2.724, 5.55], [6.289, 3.6, 15.029], [4.93, 9.705, 9.629], [4.182, 9.233, 13.177], [4.324, 0.111, 5.934], [2.386, 6.914, 6.155], [5.187, 4.408, 6.607], [7.48, 7.823, 8.041], [9.125, 6.518, 11.242], [4.714, 9.126, 6.479], [2.556, 3.998, 7.463], [10.427, 7.401, 10.915], [9.408, 6.451, 14.435], [7.359, 4.471, 14.18], [9.883, 2.821, 11.134], [6.7, 4.818, 6.984], [1.29, 4.928, 7.875], [9.131, 6.273, 12.811], [8.813, 9.64, 9.405], [6.912, 5.484, 23.345], [1.662, 8.238, 21.584], [3.521, 3.15, 17.829], [1.654, 5.51, 21.393], [2.351, 0.688, 13.099], [3.944, 2.655, 15.876], [6.954, 6.841, 19.611], [5.166, 8.24, 21.572], [5.165, 0.265, 21.387], [6.913, 0.234, 23.34], [5.34, 7.308, 17.75], [3.41, 5.486, 23.339], [10.415, 9.358, 21.882], [8.66, 1.521, 22.977], [3.312, 6.91, 19.194], [8.661, 6.77, 22.974], [1.696, 0.528, 19.242], [1.949, 4.5, 17.439], [0.466, 6.074, 14.744], [5.162, 1.523, 22.971], [5.161, 2.989, 21.582], [5.215, 0.566, 19.292], [6.823, 4.357, 19.825], [10.412, 7.923, 23.409], [3.58, 5.194, 15.132], [8.735, 0.446, 19.34], [6.91, 7.925, 23.396], [5.12, 5.808, 19.276], [5.162, 6.775, 22.966], [8.709, 9.58, 17.846], [6.91, 2.675, 23.406], [3.345, 4.402, 19.697], [1.658, 2.986, 21.581], [10.409, 5.481, 23.345], [8.668, 8.235, 21.584], [10.314, 8.198, 18.237], [10.407, 4.105, 21.874], [10.409, 2.673, 23.402], [5.096, 9.932, 17.569], [8.32, 3.97, 17.887], [8.638, 5.505, 19.252], [3.409, 4.106, 21.874], [10.498, 9.594, 19.775], [3.415, 7.925, 23.396], [3.596, 8.404, 17.833], [10.415, 0.233, 23.353], [2.073, 6.09, 15.871], [3.369, -0.058, 15.473], [3.41, 2.674, 23.401], [3.415, 9.358, 21.87], [8.668, 0.259, 21.396], [5.163, 5.51, 21.389], [10.46, 4.366, 19.6], [1.66, 1.522, 22.973], [3.416, 0.234, 23.338], [5.45, 2.002, 17.774], [5.245, 4.399, 17.884], [6.837, 9.597, 19.709], [7.062, 8.222, 18.186], [6.912, 4.106, 21.876], [8.658, 2.982, 21.582], [1.659, 6.772, 22.973], [3.452, 1.701, 19.348], [7.169, 1.68, 19.316], [8.659, 5.509, 21.392], [1.593, 5.66, 19.251], [1.153, 6.869, 17.597], [3.457, 9.676, 19.664], [1.658, 0.263, 21.392], [0.5, 0.039, 15.21], [6.919, 9.358, 21.871], [5.33, 0.943, 15.989], [7.099, 0.454, 15.659], [8.665, 7.006, 17.807], [10.365, 6.891, 19.716], [10.432, 3.176, 17.538], [5.943, 2.097, 12.232], [1.802, 0.216, 16.29], [4.919, 1.077, 13.909], [6.74, 3.266, 18.378], [0.695, 0.458, 13.512], [8.515, 5.192, 15.042], [8.969, 7.866, 14.991], [1.887, 1.636, 17.374], [1.637, 9.595, 17.707], [8.726, 9.962, 14.552], [10.356, 1.523, 19.044], [3.036, 7.786, 16.093], [4.545, 3.849, 14.731], [7.869, 1.331, 9.613]]}, "run_times": ["melt and quench of 2 cells with the learned potential PET-MAD, 64 runs (162 atoms): 1,917 to 4,628 s each on 4 vCPUs (AMD EPYC, Intel Xeon).", "r²SCAN relaxation, 128 runs (162 atoms): 103 to 1,247 s each on 16 vCPUs (AMD EPYC, Intel Xeon).", "HSE06 single point, 4 runs (162 atoms): 404 to 486 s each on 16 vCPUs (AMD EPYC)."]}